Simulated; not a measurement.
{"formula": "LiBaGaF6", "space_group": "P312", "property": "refractive index and optical absorption", "method": {"name": "r²SCAN by independent particles, moved to HSE06's gap, without excitons, local fields, phonons or spin–orbit coupling", "program": "dft", "known_error": "In our tests on 54 crystals with direct gaps over 1.2 eV, it missed the refractive index measured below the gap by 3% on average, while Abbe numbers were about a quarter too high, and absorption near the edge was often only half the measured."}, "notes": ["The onsets rest on HSE06's gap, which is too narrow in such halides, and leave out excitons, which lower a real edge and so take back part of that error. In our tests on five, that gap lay from 1.5 eV under the measured edge of absorption to 0.3 above it.", "The remaining notes are on the crystal's structure and ground state.", "The gap of a halide in r²SCAN is typically 25 to 35% too narrow, by our tests."], "values": {"refractive_index_at_long_wavelengths": 1.44, "electronic_permittivity": 2.07, "refractive_index_at_589_nm": 1.44, "refractive_index_at_589_nm_by_polarisation": {"across c": 1.44, "along c": 1.45}, "birefringence_at_long_wavelengths": 0.01, "birefringence_at_589_nm": 0.01, "abbe_number": 100, "onset_of_direct_absorption_at_1_per_μm_eV": 8.98, "onset_above_band_gap_eV": 0.3, "onset_of_direct_absorption_at_10_per_μm_eV": 9.48, "direct_absorption_at_589_nm_per_μm": 0, "efficiency_of_an_ideal_solar_cell_0.5_μm_thick_by_direct_absorption_percent": 0.0}, "structure": {"cell": {"a": 5.213, "c": 5.545}, "sites": [["Li", "1a", 0, 0, 0], ["Ba", "1d", "1/3", "2/3", 0.5], ["Ga", "1e", "2/3", "1/3", 0], ["F", "6l", 0.3516, 0.0578, 0.8028]], "relaxed_in": "r²SCAN", "starting_structure": "a calculated one from the Alexandria database"}, "ground_state": {"method": "r²SCAN", "program": "dft", "energy_above_hull_meV_per_atom": 14, "magnetic_order": "none"}, "notes_on_the_results": {"notes": ["Every transition is moved up by 1.40 eV, which makes the least direct gap 8.76 eV, as in HSE06. The band gap in HSE06 is 8.68 eV, and without phonons nothing is absorbed between the two.", "The transition across r²SCAN's least direct gap, at Γ, is weak: its Kane energy 2|p|²/m is 0.05 eV, as a mean over polarisations (0.08 across c and 0.00 along c). That is summed over the 2 transitions within about 0.03 eV of the lowest. The first transition at that point whose mean Kane energy is 1 eV or more lies 0.18 eV higher.", "Some polarisation reaches 1 per μm at 8.87 eV, and at 8.99 eV all of them do, a spread of 0.12 eV. By axis, it is first reached at 8.99 eV across c and 8.87 eV along c.", "Up to 16 eV, the mean ε₂, smoothed by 0.1 eV, has peaks of 1.5 at 11.0 eV, 1.9 at 12.7 eV, 2.1 at 13.4 eV and 1.4 at 15.7 eV."]}, "run_times": {"this_property": ["HSE06 single point with band energies (9 atoms, 4×4×4 k-mesh, bands at 1 k-point): 12 s on 16 vCPUs (AMD EPYC).", "r²SCAN single point with independent-particle optics (9 atoms, 150 k-points, 75-point k-mesh for the optics, 72 bands, k·p interpolation between the k-points): 21 s on 4 vCPUs (AMD EPYC).", "r²SCAN single point with independent-particle optics (9 atoms, 150 k-points, 1 k-point for the optics, 27 empty bands): 11 s on 4 vCPUs (AMD EPYC).", "Together these used 5.3 vCPU-minutes."]}}